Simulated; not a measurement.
{"material": "amorphous SiO₂/largely crystalline HfO₂ with an oxide layer of 75% Nb and 25% Al", "family": "dipole layers between amorphous silica and largely crystalline hafnia", "design": {"dopant": "Nb", "codopant": "Al", "share": 25}, "added_cations_1e14_per_cm2": {"Al": 1.81, "Nb": 5.44}, "method": "Learned potentials made this structure. NEP89 quenched the two films, and PET-MAD relaxed them, and then, with every mass set to 25 u, melted the middle of the stack at 5000 K, held it at 3200 K for 4.5 ps, cooled it to 1400 K in 9 ps and then to 100 K, and relaxed it. r²SCAN at 500 eV (PAW, Γ point, dipole correction) then relaxed it for up to 12 steps, towards 0.12 eV/Å. Atoms tagged 0 stayed where the potentials put them, and those tagged 2 moved as one body. The undoped stacks' and crystalline oxides' values were calculated beforehand in the DFT code, with the same PAW files. A threshold shift is the vacuum step of a blank, which is the same stack with a layer of HfO₂, less this stack's.", "check_against_measurements": "This method missed its check: for six elements, differences between mean shifts were 0.32 V off, where 0.25 was allowed and predicting no change gives 0.44. That supports a large change's direction, and not its size. The other quantities are unchecked. Measured with Al alone, in other stacks: +40 mV for each 10¹⁴/cm² (Suarez-Segovia et al., IEEE Electron Device Letters), and +0.12 V for 0.56 nm of its oxide (Zheng et al., IEEE Transactions on Electron Devices, 2022). No measured shift was compared for Nb.", "limits": "There is no silicon channel, gate metal or fixed charge, and the layer was put at the interface by hand. The potentials have no explicit long-range electrostatics. PET-MAD's energies favour large dipoles more than r²SCAN's do, so it probably exaggerates differences between layers. The slab's free faces can set its gap. The melt's height is fixed by an assumed volume for each oxide, which the added thickness mostly repeats.", "note": "This is one small glass. Its step scatters from glass to glass by 0.6 to 1.2 V, depending on the layer, so only the mean of many is a prediction. A state's shares are as the DFT code divides it among the atoms, and another division would give other shares.", "zero_of_the_shifts": "The blank only adds HfO₂ to HfO₂, which should shift nothing, yet its vacuum step lies 0.26 ± 0.05 V from that of the stack with no layer, for an unknown cause. So the zero of these shifts is unsure by about that much, and those from the blank were mostly more negative than the measured ones. This layer's mean shift is negative from the blank and positive from the stack with no layer, so the calculation doesn't show which way it moves a threshold.", "threshold_shift_of_all_cells_V": {"mean": -0.023, "standard_error": 0.067, "cells": 127, "mean_from_the_stack_with_no_layer": 0.238}, "r2SCAN": {"vacuum_step_hafnia_less_silica_eV": -2.558, "slab_gap_eV": 3.024, "highest_filled_state_shares": {"O": 0.94, "Si": 0.04, "Hf": 0.0, "Nb": 0.01, "Al": 0.01}, "lowest_empty_state_shares": {"O": 0.34, "Si": 0.0, "Hf": 0.23, "Nb": 0.42, "Al": 0.0}, "threshold_shift_V": 1.559, "largest_force_left_eV_per_angstrom": 0.113, "dopants": {"Al": {"effective_coordination_number": 4.37, "oxygen_bond_angstrom": 1.8, "share_of_its_oxygens_on_Si": 0.33, "share_of_its_oxygens_on_Hf": 0.33}, "Nb": {"effective_coordination_number": 4.38, "oxygen_bond_angstrom": 1.915, "share_of_its_oxygens_on_Si": 0.22, "share_of_its_oxygens_on_Hf": 0.48}}, "Si_O_Si_bridges": 44, "oxygens_on_one_Si": 8, "O_O_bonds": 0}, "structure_from_the_learned_potentials": {"cell_angstrom": [10.5, 10.5, 30.0], "elements": "O O Si Si Si Si O Si O O O Si O O O O O O O O Si Si Si Si O O O O O O O Si O O O O O O Si O Si O O O Si Si Si Si O O Si Si Si O O O Si O O O O O O Si Si Si O O O O O O Hf O O O Hf O Hf O O Hf Hf O Hf O O O O Hf O Hf Hf O O O O O O O O O O O O O O O O Hf O O Hf Hf O Hf O O O O Hf Hf Hf O Hf Hf Hf Hf O O O O O O Hf O O O O Hf Hf O O Hf O O Nb O O O O O O O Nb O O O Al Nb Nb O O Nb O O O Al Nb O", "tags": "01000011111001110101001001000010001001101101101111101111101100010011000011211122222122212221112211222121211111121222211212121221121122211211212111111111111111111111111111", "positions_angstrom": [[1.488, 1.186, 7.229], [3.788, 1.434, 10.252], [5.208, 3.607, 6.573], [2.001, 6.512, 8.794], [0.108, 1.765, 7.923], [2.524, 10.424, 7.003], [0.422, 3.796, 11.269], [8.314, 1.052, 12.4], [3.342, 3.451, 11.68], [4.011, 1.292, 12.991], [7.122, 2.191, 12.332], [10.142, 4.735, 8.223], [2.964, 9.984, 8.522], [9.689, 8.472, 10.256], [4.696, 9.538, 10.48], [5.469, 9.929, 17.154], [0.076, 7.246, 5.429], [4.925, 7.86, 12.587], [6.92, 10.474, 6.441], [6.015, 10.153, 12.762], [5.449, 0.636, 6.775], [6.545, 5.991, 6.714], [4.175, 4.814, 11.73], [3.738, 6.014, 6.438], [5.057, 3.62, 8.189], [6.625, 3.768, 10.187], [7.717, 6.801, 5.958], [5.443, 2.107, 6.096], [2.614, 6.814, 5.605], [1.752, 9.341, 6.071], [1.739, 7.298, 10.204], [5.653, 4.68, 9.252], [9.348, 0.839, 7.414], [1.266, 7.563, 7.798], [7.002, 8.375, 10.941], [9.539, 5.99, 7.402], [3.376, 6.123, 8.023], [10.305, 7.401, 14.524], [9.646, 4.784, 11.092], [9.103, 8.836, 6.544], [5.058, 0.41, 13.838], [0.226, 1.736, 9.543], [10.342, 3.314, 7.443], [9.689, 1.803, 12.065], [6.926, 3.72, 11.786], [9.23, 7.217, 6.358], [3.241, 1.877, 11.704], [5.646, 8.943, 11.678], [4.558, 5.324, 10.225], [9.19, 4.589, 9.53], [0.393, 2.186, 11.111], [4.172, 0.146, 9.4], [0.911, 8.458, 13.93], [8.347, 4.487, 12.023], [10.154, 6.256, 11.478], [0.741, 8.517, 12.327], [0.354, 7.634, 11.032], [7.96, 9.428, 8.638], [1.687, 1.463, 11.745], [8.217, 0.06, 11.112], [6.523, 4.466, 6.147], [3.907, 4.44, 6.01], [3.986, 0.092, 6.255], [8.226, 9.203, 10.233], [1.427, 7.761, 6.181], [8.323, 10.082, 7.212], [5.629, 4.455, 12.466], [3.138, 5.865, 12.287], [5.176, 6.732, 6.248], [1.083, 5.178, 8.834], [6.45, 5.825, 8.365], [5.37, 0.556, 8.395], [7.571, 1.505, 20.461], [9.733, 7.489, 17.31], [7.508, 4.245, 22.748], [9.489, 4.645, 17.114], [5.692, 9.577, 19.261], [9.252, 5.697, 20.907], [7.509, 8.026, 24.127], [0.513, 6.779, 22.546], [4.008, 4.25, 22.758], [5.759, 5.361, 23.032], [4.006, 8.029, 24.133], [3.888, 3.193, 18.96], [5.759, 0.117, 23.04], [0.508, 4.25, 22.758], [9.258, 1.48, 24.52], [5.87, 0.339, 20.948], [2.257, 1.485, 24.528], [4.008, 2.781, 24.151], [5.758, 1.482, 24.518], [0.39, 7.275, 20.456], [7.396, 6.848, 20.353], [5.869, 1.241, 14.998], [2.258, 9.177, 24.564], [2.258, 3.929, 24.571], [9.087, 2.91, 20.266], [0.498, 8.883, 19.119], [9.255, 3.925, 24.569], [0.511, 9.504, 22.748], [4.001, 1.532, 22.565], [5.198, 7.537, 16.376], [2.257, 6.734, 24.511], [4.051, 0.392, 19.27], [7.507, 1.527, 22.562], [7.5, 0.218, 18.839], [8.346, 1.759, 16.251], [3.924, 5.697, 18.821], [5.664, 5.553, 20.793], [5.637, 4.292, 18.875], [5.448, 4.859, 16.958], [3.996, 6.78, 22.547], [9.073, 9.187, 18.346], [0.51, 8.027, 24.132], [5.76, 9.173, 24.559], [2.258, 0.123, 23.045], [7.508, 9.5, 22.741], [0.598, 5.769, 19.125], [0.44, 2.068, 15.596], [4.006, 9.504, 22.748], [2.382, 9.575, 19.228], [0.508, 2.78, 24.152], [4.113, 1.908, 20.483], [9.259, 6.73, 24.5], [0.459, 1.814, 20.502], [9.258, 5.361, 23.032], [2.258, 5.367, 23.036], [4.01, 6.959, 20.434], [2.286, 8.097, 20.689], [5.761, 3.927, 24.57], [0.589, 3.143, 18.664], [1.92, 0.386, 20.739], [5.756, 6.733, 24.498], [0.51, 1.532, 22.565], [7.508, 2.778, 24.148], [2.423, 5.562, 20.939], [9.365, 0.476, 20.899], [9.257, 9.17, 24.558], [7.971, 9.564, 16.401], [9.429, 4.559, 19.18], [9.26, 0.117, 23.041], [4.035, 8.397, 18.864], [7.506, 6.773, 22.544], [2.271, 4.395, 19.278], [0.298, 4.9, 15.097], [8.602, 0.474, 13.901], [6.706, 1.064, 16.703], [5.986, 2.835, 20.402], [8.984, 8.127, 20.232], [2.328, 4.445, 16.985], [7.716, 6.779, 15.694], [2.749, 7.366, 16.759], [5.796, 8.107, 20.68], [7.53, 5.254, 18.994], [3.74, 8.973, 16.344], [4.212, 9.842, 14.734], [10.112, 0.105, 17.352], [6.232, 2.447, 17.779], [6.859, 8.112, 16.605], [9.734, 0.504, 15.544], [0.616, 3.738, 16.428], [2.442, 8.066, 14.231], [0.488, 9.831, 14.699], [9.485, 6.408, 15.881], [7.129, 8.058, 18.423], [2.544, 10.037, 17.232], [2.171, 2.914, 20.742], [3.63, 7.057, 13.393], [3.946, 5.847, 16.484], [3.996, 5.856, 14.702]]}, "structure_after_r2SCAN": {"cell_angstrom": [10.5, 10.5, 30.0], "elements": "O O Si Si Si Si O Si O O O Si O O O O O O O O Si Si Si Si O O O O O O O Si O O O O O O Si O Si O O O Si Si Si Si O O Si Si Si O O O Si O O O O O O Si Si Si O O O O O O Hf O O O Hf O Hf O O Hf Hf O Hf O O O O Hf O Hf Hf O O O O O O O O O O O O O O O O Hf O O Hf Hf O Hf O O O O Hf Hf Hf O Hf Hf Hf Hf O O O O O O Hf O O O O Hf Hf O O Hf O O Nb O O O O O O O Nb O O O Al Nb Nb O O Nb O O O Al Nb O", "tags": "01000011111001110101001001000010001001101101101111101111101100010011000011211122222122212221112211222121211111121222211212121221121122211211212111111111111111111111111111", "positions_angstrom": [[1.488, 1.186, 7.229], [3.782, 1.408, 10.294], [5.208, 3.607, 6.573], [2.001, 6.512, 8.794], [0.108, 1.765, 7.923], [2.524, 10.424, 7.003], [0.455, 3.815, 11.275], [8.302, 1.073, 12.324], [3.433, 3.366, 11.86], [3.93, 1.099, 13.03], [7.111, 2.204, 12.289], [10.142, 4.735, 8.223], [2.964, 9.984, 8.522], [9.709, 8.46, 10.208], [4.73, 9.521, 10.436], [5.522, 9.734, 16.93], [0.076, 7.246, 5.429], [4.932, 7.805, 12.453], [6.92, 10.474, 6.441], [6.057, 10.114, 12.7], [5.449, 0.636, 6.775], [6.545, 5.991, 6.714], [4.182, 4.772, 11.746], [3.738, 6.014, 6.438], [5.057, 3.62, 8.189], [6.658, 3.797, 10.178], [7.717, 6.801, 5.958], [5.443, 2.107, 6.096], [2.614, 6.814, 5.605], [1.752, 9.341, 6.071], [1.768, 7.305, 10.197], [5.653, 4.68, 9.252], [9.348, 0.839, 7.414], [1.266, 7.563, 7.798], [7.049, 8.34, 10.911], [9.539, 5.99, 7.402], [3.376, 6.123, 8.023], [10.254, 7.494, 14.379], [9.676, 4.801, 11.094], [9.103, 8.836, 6.544], [5.062, 0.264, 13.81], [0.235, 1.744, 9.543], [10.342, 3.314, 7.443], [9.668, 1.849, 12.03], [6.949, 3.752, 11.771], [9.23, 7.217, 6.358], [3.236, 1.807, 11.754], [5.681, 8.911, 11.602], [4.518, 5.247, 10.225], [9.205, 4.604, 9.545], [0.401, 2.206, 11.097], [4.172, 0.146, 9.4], [0.915, 8.495, 13.831], [8.378, 4.5, 12.035], [10.182, 6.277, 11.484], [0.792, 8.583, 12.237], [0.375, 7.643, 10.984], [7.96, 9.428, 8.638], [1.665, 1.466, 11.767], [8.242, 0.048, 11.075], [6.523, 4.466, 6.147], [3.907, 4.44, 6.01], [3.986, 0.092, 6.255], [8.252, 9.187, 10.203], [1.427, 7.761, 6.181], [8.323, 10.082, 7.212], [5.67, 4.506, 12.457], [3.09, 5.82, 12.228], [5.176, 6.732, 6.248], [1.083, 5.178, 8.834], [6.45, 5.825, 8.365], [5.37, 0.556, 8.395], [7.349, 1.604, 20.067], [9.6, 7.514, 17.083], [7.381, 4.256, 22.436], [9.37, 4.711, 16.794], [5.598, 9.529, 19.033], [9.158, 5.677, 20.591], [7.382, 8.036, 23.815], [0.387, 6.79, 22.234], [3.882, 4.261, 22.446], [5.632, 5.372, 22.719], [3.88, 8.039, 23.821], [3.778, 3.13, 18.671], [5.632, 0.128, 22.728], [0.382, 4.26, 22.445], [9.131, 1.491, 24.208], [5.743, 0.345, 20.639], [2.131, 1.495, 24.215], [3.881, 2.791, 23.839], [5.632, 1.493, 24.205], [0.342, 7.223, 20.162], [7.317, 6.85, 20.056], [5.814, 1.148, 14.989], [2.132, 9.188, 24.252], [2.132, 3.94, 24.258], [8.957, 2.93, 19.979], [0.439, 8.84, 18.859], [9.128, 3.936, 24.257], [0.384, 9.514, 22.435], [3.874, 1.542, 22.252], [5.135, 7.336, 16.384], [2.13, 6.745, 24.199], [3.969, 0.349, 18.93], [7.38, 1.538, 22.25], [7.43, 0.094, 18.637], [8.293, 1.79, 16.101], [3.874, 5.624, 18.553], [5.572, 5.557, 20.519], [5.559, 4.206, 18.744], [5.337, 4.496, 16.746], [3.87, 6.79, 22.235], [9.027, 9.202, 18.184], [0.384, 8.038, 23.82], [5.634, 9.184, 24.247], [2.132, 0.134, 22.733], [7.382, 9.51, 22.429], [0.497, 5.749, 18.791], [0.355, 2.118, 15.299], [3.88, 9.515, 22.435], [2.301, 9.56, 18.955], [0.382, 2.791, 23.84], [3.89, 1.852, 20.187], [9.133, 6.741, 24.187], [0.276, 1.806, 20.177], [9.132, 5.371, 22.719], [2.131, 5.378, 22.724], [3.903, 6.929, 20.132], [2.216, 8.11, 20.424], [5.635, 3.937, 24.258], [0.442, 3.157, 18.337], [1.863, 0.432, 20.426], [5.63, 6.744, 24.186], [0.383, 1.543, 22.253], [7.382, 2.789, 23.836], [2.27, 5.584, 20.61], [9.224, 0.495, 20.56], [9.13, 9.181, 24.245], [7.924, 9.676, 16.253], [9.31, 4.559, 18.857], [9.133, 0.128, 22.728], [3.928, 8.352, 18.566], [7.38, 6.784, 22.231], [2.157, 4.359, 18.96], [0.207, 4.979, 14.806], [8.583, 0.453, 13.816], [6.773, 0.976, 16.629], [5.71, 2.874, 20.366], [8.938, 8.107, 20.024], [2.244, 4.39, 16.702], [7.589, 7.0, 15.414], [2.647, 7.132, 16.554], [5.676, 8.078, 20.426], [7.405, 5.244, 18.713], [3.621, 8.713, 16.174], [4.352, 9.554, 14.619], [10.069, 0.186, 17.227], [6.504, 2.292, 18.061], [6.698, 8.234, 16.447], [9.755, 0.538, 15.378], [0.518, 3.806, 16.109], [2.433, 8.039, 14.164], [0.543, 9.876, 14.605], [9.314, 6.478, 15.635], [7.097, 8.029, 18.232], [2.452, 9.886, 16.935], [1.998, 2.932, 20.431], [3.625, 7.056, 13.254], [3.972, 5.663, 16.274], [4.088, 5.851, 14.512]]}, "run_times": ["melt and quench of 2 cells with the learned potential PET-MAD, 64 runs (170 atoms): 2,141 to 6,332 s each on 4 vCPUs (AMD EPYC, Intel Xeon).", "r²SCAN relaxation, 128 runs (170 atoms): 119 to 1,205 s each on 16 vCPUs (AMD EPYC, Intel Xeon).", "HSE06 single point, 4 runs (170 atoms): 407 to 812 s each on 16 vCPUs (AMD EPYC)."]}